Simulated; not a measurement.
{"material": "amorphous SiO₂/largely crystalline HfO₂ with an oxide layer of 75% Zr and 25% Ta", "family": "dipole layers between amorphous silica and largely crystalline hafnia", "design": {"dopant": "Zr", "codopant": "Ta", "share": 25}, "added_cations_1e14_per_cm2": {"Ta": 1.81, "Zr": 5.44}, "method": "Learned potentials made this structure. NEP89 quenched the two films, and PET-MAD relaxed them, and then, with every mass set to 25 u, melted the middle of the stack at 5000 K, held it at 3200 K for 4.5 ps, cooled it to 1400 K in 9 ps and then to 100 K, and relaxed it. r²SCAN at 500 eV (PAW, Γ point, dipole correction) then relaxed it for up to 12 steps, towards 0.12 eV/Å. Atoms tagged 0 stayed where the potentials put them, and those tagged 2 moved as one body. The undoped stacks' and crystalline oxides' values were calculated beforehand in the DFT code, with the same PAW files. A threshold shift is the vacuum step of a blank, which is the same stack with a layer of HfO₂, less this stack's.", "check_against_measurements": "This method missed its check: for six elements, differences between mean shifts were 0.32 V off, where 0.25 was allowed and predicting no change gives 0.44. That supports a large change's direction, and not its size. The other quantities are unchecked. No measured shift was compared for Zr.", "limits": "There is no silicon channel, gate metal or fixed charge, and the layer was put at the interface by hand. The potentials have no explicit long-range electrostatics. PET-MAD's energies favour large dipoles more than r²SCAN's do, so it probably exaggerates differences between layers. The slab's free faces can set its gap. The melt's height is fixed by an assumed volume for each oxide, which the added thickness mostly repeats.", "note": "This is one small glass. Its step scatters from glass to glass by 0.6 to 1.2 V, depending on the layer, so only the mean of many is a prediction. A state's shares are as the DFT code divides it among the atoms, and another division would give other shares.", "zero_of_the_shifts": "The blank only adds HfO₂ to HfO₂, which should shift nothing, yet its vacuum step lies 0.26 ± 0.05 V from that of the stack with no layer, for an unknown cause. So the zero of these shifts is unsure by about that much, and those from the blank were mostly more negative than the measured ones. This layer's mean shift is negative from the blank and positive from the stack with no layer, so the calculation doesn't show which way it moves a threshold.", "threshold_shift_of_all_cells_V": {"mean": -0.126, "standard_error": 0.059, "cells": 127, "mean_from_the_stack_with_no_layer": 0.139}, "r2SCAN": {"vacuum_step_hafnia_less_silica_eV": 0.121, "slab_gap_eV": 4.048, "highest_filled_state_shares": {"Si": 0.0, "O": 0.95, "Hf": 0.04, "Zr": 0.01, "Ta": 0.01}, "lowest_empty_state_shares": {"Si": 0.37, "O": 0.62, "Hf": 0.0, "Zr": 0.01, "Ta": 0.0}, "threshold_shift_V": -0.742, "largest_force_left_eV_per_angstrom": 0.357, "dopants": {"Ta": {"effective_coordination_number": 5.22, "oxygen_bond_angstrom": 1.944, "share_of_its_oxygens_on_Si": 0.25, "share_of_its_oxygens_on_Hf": 0.67}, "Zr": {"effective_coordination_number": 4.93, "oxygen_bond_angstrom": 2.05, "share_of_its_oxygens_on_Si": 0.56, "share_of_its_oxygens_on_Hf": 0.36}}, "Si_O_Si_bridges": 39, "oxygens_on_one_Si": 17, "O_O_bonds": 0}, "structure_from_the_learned_potentials": {"cell_angstrom": [10.5, 10.5, 30.0], "elements": "Si O O Si Si O O O O Si O O O Si O Si O Si O O O O Si O Si Si Si Si O O Si O O O Si Si Si Si O O O O Si O O O Si O O O O O O O O Si O O O O O O O O O Si O Si O Si O Si O O O Hf O O Hf O Hf Hf Hf O O Hf Hf O Hf O O O Hf O Hf O O O O O Hf Hf O O Hf O Hf O O O O O O Hf Hf O O Hf O O O O O Hf O Hf O O O Hf O Hf O O O Hf Hf O O Hf O O O O Zr O Zr O Zr O O O Zr O O O O Zr O O Zr Ta Ta O O O O O O", "tags": "0111101011101010110111000111001100110100100001010011111111011110001000012122112121212112222112111121222122111121111221221211222222122112121121211111111111111111111111111", "positions_angstrom": [[6.169, 8.598, 8.805], [3.415, 9.45, 12.295], [9.661, 3.113, 10.047], [0.338, 10.115, 9.889], [8.544, 6.727, 12.078], [3.147, 6.063, 7.046], [7.545, 8.196, 15.547], [7.966, 6.501, 6.303], [5.49, 8.174, 10.25], [1.968, 8.891, 12.043], [5.843, 1.032, 20.256], [3.481, 0.656, 8.466], [9.216, 6.821, 13.525], [1.668, 5.991, 7.736], [5.944, 9.392, 12.7], [1.436, 3.488, 6.437], [0.303, 1.126, 13.914], [0.656, 2.642, 13.441], [7.749, 8.847, 8.996], [9.876, 3.308, 12.655], [5.07, 0.959, 10.492], [4.631, 7.87, 15.151], [9.06, 3.06, 6.783], [9.16, 4.525, 7.427], [2.323, 1.757, 8.653], [9.784, 4.179, 11.305], [4.467, 6.555, 14.163], [1.857, 6.028, 10.751], [2.502, 4.258, 5.424], [5.231, 5.897, 5.646], [9.083, 8.094, 9.438], [8.548, 5.202, 11.455], [0.892, 1.212, 9.175], [1.892, 6.64, 9.216], [5.662, 7.982, 11.879], [10.296, 10.09, 14.027], [6.396, 6.218, 6.79], [3.623, 1.317, 15.544], [6.425, 4.864, 7.727], [9.197, 1.808, 7.816], [1.872, 7.317, 11.696], [5.918, 7.503, 7.646], [6.14, 3.351, 7.15], [2.119, 2.193, 7.101], [5.834, 2.175, 8.22], [2.799, 2.749, 9.845], [3.899, 4.96, 6.073], [2.161, 1.103, 20.589], [10.445, 3.09, 5.842], [4.702, 3.563, 6.401], [10.266, 9.234, 15.403], [1.79, 2.734, 12.25], [0.523, 5.142, 10.945], [3.03, 4.965, 11.131], [4.514, 7.115, 12.619], [3.036, 3.354, 11.396], [4.368, 2.923, 12.235], [9.494, 0.463, 10.266], [7.493, 2.953, 6.268], [7.008, 7.132, 12.094], [9.269, 7.784, 11.008], [10.359, 8.988, 8.89], [0.984, 3.46, 14.772], [9.209, 6.753, 8.634], [0.376, 6.528, 6.816], [5.028, 0.92, 8.884], [1.607, 9.784, 10.697], [9.854, 1.72, 9.298], [5.696, 10.062, 8.384], [9.309, 6.097, 7.186], [1.32, 4.409, 7.797], [2.199, 5.874, 15.965], [7.438, 10.193, 22.758], [2.924, 6.955, 16.911], [2.184, 2.458, 24.524], [5.688, 3.829, 23.049], [9.219, 6.388, 20.636], [0.753, 9.221, 13.038], [3.94, 6.413, 24.151], [2.171, 8.892, 20.909], [2.188, 3.828, 23.051], [5.751, 0.399, 18.135], [9.187, 9.079, 23.051], [2.334, 1.584, 16.493], [5.691, 5.268, 24.575], [7.512, 2.27, 20.35], [0.494, 7.458, 20.442], [7.436, 7.667, 22.567], [0.44, 6.414, 24.151], [0.435, 7.666, 22.567], [9.188, 7.709, 24.524], [5.683, 8.408, 20.878], [2.072, 10.095, 19.065], [5.69, 0.018, 24.574], [2.281, 4.89, 19.291], [4.58, 0.147, 16.234], [0.49, 3.562, 18.78], [9.197, 3.678, 20.794], [2.185, 7.708, 24.526], [0.706, 6.31, 15.616], [2.187, 9.078, 23.053], [7.44, 6.414, 24.151], [3.933, 7.666, 22.568], [7.903, 8.632, 18.759], [0.438, 1.165, 24.149], [0.438, 10.192, 22.761], [0.444, 2.249, 20.398], [5.823, 3.576, 20.746], [0.538, 6.034, 18.936], [8.806, 6.315, 17.173], [0.434, 2.416, 22.565], [4.238, 5.835, 19.439], [3.772, 3.421, 18.953], [9.227, 5.1, 19.095], [7.535, 7.628, 20.469], [9.188, 0.017, 24.575], [3.931, 2.416, 22.565], [5.614, 4.448, 18.692], [0.44, 4.943, 22.762], [2.189, 0.017, 24.575], [2.08, 3.639, 20.906], [5.685, 2.459, 24.52], [2.164, 4.603, 17.011], [3.849, 7.523, 20.468], [2.191, 5.266, 24.576], [3.938, 1.165, 24.15], [9.185, 2.459, 24.52], [3.938, 4.942, 22.761], [5.686, 7.709, 24.523], [9.188, 3.83, 23.049], [3.459, 8.507, 18.814], [7.439, 1.166, 24.148], [3.937, 10.192, 22.761], [0.37, 8.836, 18.982], [5.846, 2.435, 17.728], [5.687, 9.08, 23.05], [3.992, 2.043, 20.381], [7.433, 2.418, 22.564], [3.877, 0.63, 18.843], [9.284, 10.133, 19.285], [9.189, 5.268, 24.575], [9.181, 8.913, 20.961], [7.439, 4.945, 22.759], [2.175, 6.336, 20.766], [6.94, 7.198, 17.28], [7.079, 6.045, 19.295], [5.592, 3.361, 14.108], [5.798, 5.605, 17.092], [9.564, 7.346, 15.432], [7.794, 0.954, 18.629], [7.221, 0.6, 16.223], [3.315, 0.882, 14.032], [4.592, 0.6, 12.443], [9.527, 2.427, 16.686], [0.387, 0.868, 18.781], [6.09, 1.259, 13.686], [5.607, 8.84, 17.629], [7.003, 9.986, 14.49], [2.252, 9.638, 16.998], [9.206, 1.093, 20.738], [0.979, 2.918, 16.719], [7.68, 2.366, 16.831], [3.773, 8.644, 16.827], [8.711, 10.134, 13.596], [3.058, 5.822, 14.576], [5.548, 5.344, 14.157], [7.78, 3.609, 18.578], [4.35, 2.792, 15.434], [7.229, 3.311, 15.316]]}, "structure_after_r2SCAN": {"cell_angstrom": [10.5, 10.5, 30.0], "elements": "Si O O Si Si O O O O Si O O O Si O Si O Si O O O O Si O Si Si Si Si O O Si O O O Si Si Si Si O O O O Si O O O Si O O O O O O O O Si O O O O O O O O O Si O Si O Si O Si O O O Hf O O Hf O Hf Hf Hf O O Hf Hf O Hf O O O Hf O Hf O O O O O Hf Hf O O Hf O Hf O O O O O O Hf Hf O O Hf O O O O O Hf O Hf O O O Hf O Hf O O O Hf Hf O O Hf O O O O Zr O Zr O Zr O O O Zr O O O O Zr O O Zr Ta Ta O O O O O O", "tags": "0111101011101010110111000111001100110100100001010011111111011110001000012122112121212112222112111121222122111121111221221211222222122112121121211111111111111111111111111", "positions_angstrom": [[6.169, 8.598, 8.805], [3.474, 9.501, 12.26], [9.711, 3.11, 10.063], [0.31, 10.111, 9.906], [8.668, 6.755, 11.993], [3.147, 6.063, 7.046], [7.828, 8.346, 15.208], [7.966, 6.501, 6.303], [5.475, 8.196, 10.201], [2.042, 8.881, 12.096], [6.446, 1.273, 19.96], [3.481, 0.656, 8.466], [9.391, 6.828, 13.398], [1.668, 5.991, 7.736], [6.062, 9.458, 12.594], [1.436, 3.488, 6.437], [0.586, 1.179, 13.797], [0.904, 2.698, 13.353], [7.749, 8.847, 8.996], [10.067, 3.38, 12.68], [5.093, 0.982, 10.467], [5.038, 7.818, 14.901], [9.06, 3.06, 6.783], [9.16, 4.525, 7.427], [2.323, 1.757, 8.653], [9.885, 4.194, 11.304], [4.768, 6.522, 13.921], [1.937, 6.045, 10.746], [2.502, 4.258, 5.424], [5.231, 5.897, 5.646], [9.114, 8.122, 9.393], [8.64, 5.218, 11.397], [0.892, 1.212, 9.175], [1.892, 6.64, 9.216], [5.79, 8.05, 11.792], [10.482, 10.215, 14.001], [6.396, 6.218, 6.79], [4.005, 1.417, 15.504], [6.425, 4.864, 7.727], [9.197, 1.808, 7.816], [1.95, 7.327, 11.694], [5.918, 7.503, 7.646], [6.14, 3.351, 7.15], [2.119, 2.193, 7.101], [5.834, 2.175, 8.22], [2.879, 2.814, 9.731], [3.899, 4.96, 6.073], [2.624, 1.528, 19.978], [10.445, 3.09, 5.842], [4.702, 3.563, 6.401], [10.336, 9.52, 15.449], [1.923, 2.714, 12.068], [0.624, 5.139, 10.924], [3.146, 5.009, 11.05], [4.628, 7.147, 12.426], [3.165, 3.397, 11.278], [4.495, 2.966, 12.092], [9.463, 0.46, 10.239], [7.493, 2.953, 6.268], [7.153, 7.224, 11.943], [9.413, 7.824, 10.944], [10.382, 9.03, 8.832], [1.468, 3.457, 14.632], [9.209, 6.753, 8.634], [0.376, 6.528, 6.816], [5.028, 0.92, 8.884], [1.483, 9.809, 10.842], [9.854, 1.72, 9.298], [5.696, 10.062, 8.384], [9.309, 6.097, 7.186], [1.32, 4.409, 7.797], [2.499, 5.921, 15.679], [7.888, 10.59, 22.293], [3.26, 7.0, 16.609], [2.634, 2.855, 24.058], [6.138, 4.226, 22.583], [9.638, 6.822, 20.131], [0.942, 9.117, 13.248], [4.39, 6.81, 23.686], [2.629, 9.31, 20.46], [2.637, 4.225, 22.585], [6.392, 0.406, 17.888], [9.637, 9.477, 22.586], [2.879, 1.678, 16.677], [6.14, 5.665, 24.109], [7.996, 2.629, 19.938], [0.966, 7.872, 19.977], [7.886, 8.065, 22.101], [0.89, 6.812, 23.686], [0.885, 8.064, 22.101], [9.637, 8.106, 24.059], [6.1, 8.829, 20.407], [2.524, 10.559, 18.405], [6.139, 0.415, 24.108], [2.747, 5.277, 18.881], [5.058, 0.218, 15.982], [0.741, 3.925, 18.394], [9.604, 4.068, 20.389], [2.634, 8.105, 24.061], [1.052, 6.465, 15.278], [2.637, 9.476, 22.587], [7.889, 6.811, 23.685], [4.382, 8.064, 22.102], [8.139, 9.259, 18.361], [0.888, 1.562, 23.683], [0.887, 10.589, 22.295], [0.903, 2.644, 19.994], [6.276, 3.876, 20.324], [0.995, 6.403, 18.513], [9.165, 6.608, 16.873], [0.884, 2.813, 22.099], [4.673, 6.185, 19.01], [4.201, 3.705, 18.632], [9.682, 5.451, 18.686], [7.953, 8.06, 20.007], [9.637, 0.415, 24.109], [4.381, 2.813, 22.1], [6.007, 4.707, 18.354], [0.889, 5.341, 22.296], [2.638, 0.414, 24.11], [2.399, 4.088, 20.468], [6.135, 2.856, 24.054], [2.469, 4.682, 16.731], [4.265, 7.937, 20.013], [2.64, 5.663, 24.11], [4.388, 1.562, 23.684], [9.635, 2.856, 24.055], [4.388, 5.34, 22.295], [6.135, 8.106, 24.057], [9.638, 4.227, 22.583], [3.62, 8.751, 18.327], [7.888, 1.563, 23.682], [4.387, 10.589, 22.296], [0.836, 9.28, 18.52], [6.266, 2.581, 17.534], [6.137, 9.477, 22.584], [4.573, 2.25, 19.952], [7.883, 2.816, 22.098], [4.514, 0.661, 18.616], [9.757, 10.528, 18.841], [9.639, 5.665, 24.109], [9.633, 9.294, 20.483], [7.888, 5.342, 22.293], [2.632, 6.744, 20.336], [7.183, 7.33, 16.872], [7.405, 6.461, 18.878], [5.832, 3.413, 13.855], [6.205, 5.677, 16.631], [9.919, 7.532, 15.2], [8.33, 1.367, 18.235], [7.587, 0.777, 15.97], [3.51, 1.023, 14.023], [4.682, 0.637, 12.409], [9.849, 2.697, 16.256], [0.802, 1.333, 18.2], [6.293, 1.341, 13.45], [5.895, 8.859, 17.367], [7.271, 10.134, 14.299], [2.624, 9.756, 16.321], [9.719, 1.456, 20.311], [1.297, 2.944, 16.609], [8.011, 2.626, 16.518], [4.104, 8.713, 16.445], [8.976, 10.247, 13.356], [3.387, 5.767, 14.326], [5.898, 5.392, 13.792], [8.178, 3.994, 18.147], [4.702, 2.891, 15.305], [7.521, 3.427, 14.93]]}, "run_times": ["melt and quench of 2 cells with the learned potential PET-MAD, 64 runs (169 atoms): 3,575 to 5,745 s each on 4 vCPUs (AMD EPYC).", "r²SCAN relaxation, 128 runs (169 atoms): 101 to 1,097 s each on 16 vCPUs (AMD EPYC, Intel Xeon).", "HSE06 single point, 4 runs (169 atoms): 649 to 826 s each on 16 vCPUs (AMD EPYC, Intel Xeon)."]}